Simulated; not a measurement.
{"formula": "Ta3VRu4", "space_group": "Pmmm", "property": "plasma frequency and Fermi velocity", "method": {"name": "r²SCAN", "program": "The DFT code and BoltzTraP2 26.3.1", "known_error": "In our tests on 28 metals, its plasma frequencies missed the measured ones by 13% in the median and were mostly too high, most of all in the magnets Fe and FeSn, at 1.7 and 2.6 times the measured."}, "notes": ["BoltzTraP2 interpolated the bands from 396 irreducible k-points. The sums over the Fermi surface are at 300 K, without spin–orbit coupling. The plasma frequency is Drude's, unscreened. All electrons are taken to have one mean free path λ, which isn't calculated. Correlations that make electrons heavier are left out.", "These are the figures of the magnetic order that is given, and can change much with that order.", "The remaining notes are on the crystal's structure and ground state.", "r²SCAN can give a metal moments that are too large, or that the real one lacks, and can choose the wrong order."], "caution": "The crystal's structure or ground state is in some doubt; see the notes after the results.", "values": {"plasma_frequency_eV": 3.61, "rms_fermi_velocity_1e5_m_per_s": 3.45, "resistivity_times_mean_free_path_1e-16_ohm_m2": 13.8, "lowest_plasma_frequency_eV": 2.64, "highest_plasma_frequency_eV": 4.61, "resistivity_times_mean_free_path_along_best_axis_1e-16_ohm_m2": 8.29, "resistivity_times_mean_free_path_along_worst_axis_1e-16_ohm_m2": 24.0}, "structure": {"cell": {"a": 3.283, "b": 4.306, "c": 8.673}, "sites": [["Ta", "1a", 0, 0, 0], ["Ta", "2r", 0, 0.5, 0.2642], ["V", "1c", 0, 0, 0.5], ["Ru", "1f", 0.5, 0.5, 0], ["Ru", "1h", 0.5, 0.5, 0.5], ["Ru", "2s", 0.5, 0, 0.2444]], "relaxed_in": "r²SCAN", "starting_structure": "a calculated one from the Alexandria database"}, "ground_state": {"method": "r²SCAN", "program": "dft", "energy_above_hull_meV_per_atom": 61, "magnetic_order": "antiferromagnetic"}, "notes_on_the_results": {"notes": ["The plasma frequency is 4.61 eV along a, 3.30 along b and 2.64 along c, with a root mean square of 3.61. On their own k-mesh, these sums have 0.64 states per eV and atom at the Fermi level.", "The resistivity times λ is 8.29 × 10⁻¹⁶ Ω m² along a, 18.4 along b and 24.0 along c, with a harmonic mean of 13.8.", "The remaining notes are on the crystal's structure and ground state.", "Against the structure on which the magnetic orders were first compared, the lowest one's relaxation strains the crystal by up to 1.2%."]}, "run_times": {"this_property": ["r²SCAN single point with band energies, 6 runs (16 atoms, 384 k-points, spin-polarised): from 36 s (bands at 64 k-points) to 2.0 min (bands at 320 k-points) on 16 vCPUs (AMD EPYC), summing to 6.4 min.", "BoltzTraP2, band interpolation and Boltzmann transport, 3 runs (16 atoms, 36 bands): from 6 s (64 irreducible k-points) to 7 s (396 irreducible k-points) on 4 vCPUs (AMD EPYC), summing to 20 s.", "Together these used 1.7 vCPU-hours."]}}